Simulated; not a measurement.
{"formula": "Sr2GaAl2", "space_group": "C2/m", "property": "relaxed structure and formation energy", "method": {"name": "r²SCAN", "program": "dft", "known_error": "On alloys and other crystals with few anions or none in our tests, it missed measured formation enthalpies by 0.05 eV per atom and volumes by 1.5% on average. Its competing phases and elements may have used any of our builds. Put on one zero, their energies agreed within 0.13 meV per atom in nine of ten, but about one magnetic run in fifty ended in another state."}, "notes": ["A learned potential took the relaxation's first steps, and DFT finished it. No distortion of lower symmetry was looked for, except any that an order of spins or orbitals brings, so the crystal may be unstable against one.", "The hull is built from a list of measured and predicted phases of these elements, in the same method. Most of those were relaxed by a learned potential and then loosely by DFT, which in a few left the potential's cell as it was.", "The states at the Fermi level are averaged over about 0.1 eV.", "A label such as Sr1 counts that element's sites, in the structure's order.", "The formation energy is relative to fcc Sr (ferromagnetic in r²SCAN, unlike the real metal; the moments lower that metal by about 8 meV per Sr atom), α-Ga and fcc Al.", "Our list of phases has no other structure of this formula, so none was compared."], "values": {"formation_energy_eV_per_atom": -0.344, "energy_above_hull_meV_per_atom": 49, "cohesive_energy_eV_per_atom": 3.07, "band_gap_eV": 0.0, "states_at_fermi_level_per_eV_per_atom": 0.49, "unenhanced_sommerfeld_coefficient_mJ_per_K2_per_mol_of_atoms": 1.14, "density_g_per_cm3": 3.4, "volume_Å3_per_atom": 29.16, "magnetic_order": "none", "dimensions_of_bonding": 3, "is_polar": false, "nearest_neighbours_Å": {"Ga–Al": 2.54, "Sr–Al": 3.29}, "neighbours": {"Sr1": "6 Al at 3.29 to 3.57 Å, 2 Ga at 3.32 Å and 7 Sr at 4.00 to 4.39 Å", "Sr2": "7 Al at 3.43 to 3.60 Å, 4 Ga (2 at 3.46, 1 at 3.56 and 1 at 3.57 Å) and 6 Sr (2 at 4.27, 2 at 4.39 and 2 at 4.41 Å)", "Ga": "3 Al (2 at 2.54 and 1 at 2.61 Å) and 6 Sr at 3.32 to 3.57 Å", "Al1": "2 Ga at 2.54 Å, 1 Al at 2.59 Å and 6 Sr at 3.29 to 3.57 Å", "Al2": "1 Ga at 2.61 Å, 1 Al at 2.88 Å (Ga–Al–Al 114°) and 7 Sr at 3.40 to 3.60 Å"}, "lowest_mixture_of_other_formulas": [{"formula": "Sr3Ga2Al3", "space_group": "P6_3/mmc", "share_of_atoms": 0.705, "formation_energy_eV_per_atom": -0.426, "structure_is_by_analogy": true}, {"formula": "Sr4Al5", "space_group": "P6_3/mmc", "share_of_atoms": 0.244, "formation_energy_eV_per_atom": -0.282, "structure_is_by_analogy": true}, {"formula": "Sr8Ga7", "space_group": "P2_13", "share_of_atoms": 0.051, "formation_energy_eV_per_atom": -0.481, "structure_is_from": "the Materials Project"}], "energy_above_that_mixture_meV_per_atom": 49}, "structure": {"cell": {"a": 12.311, "b": 4.392, "c": 11.767, "beta": 113.58}, "sites": [["Sr", "4i", 0.1101, 0, 0.3953], ["Sr", "4i", 0.289, 0, 0.858], ["Ga", "4i", 0.4419, 0, 0.1873], ["Al", "4i", 0.033, 0, 0.9086], ["Al", "4i", 0.3959, 0, 0.3855]], "relaxed_in": "r²SCAN", "before_relaxation": {"source": "a calculated one from the Alexandria database", "space_group": "C2/m", "cell": {"a": 12.325, "b": 4.411, "c": 11.797, "beta": 113.86}, "sites": [["Sr", "4i", 0.1097, 0, 0.3952], ["Sr", "4i", 0.2899, 0, 0.8572], ["Ga", "4i", 0.4402, 0, 0.1868], ["Al", "4i", 0.0346, 0, 0.9099], ["Al", "4i", 0.3944, 0, 0.3861]]}}, "notes_on_the_results": {"notes": ["No moments survive from a start with parallel spins."]}, "run_times": {"relaxation_and_ground_state": ["The learned potential PET-MAD, first guess at the structure, which DFT may not use (10 atoms): 11 s on 4 vCPUs (AMD EPYC).", "r²SCAN single point, 2 runs (10 atoms): 9 s (135 k-points, light settings) and 12 s (36 k-points, spin-polarised) on 4 vCPUs (AMD EPYC).", "r²SCAN single point, 2 runs (10 atoms): 9 s (384 k-points) and 9 s (135 k-points, spin-polarised, light settings) on 16 vCPUs.", "r²SCAN relaxation (10 atoms, 144 k-points, 5 steps): 7 s on 16 vCPUs (AMD EPYC).", "r²SCAN single point with band energies (10 atoms, 180 k-points, bands at 218 k-points): 10 s on 16 vCPUs (AMD EPYC).", "Together these used 11 vCPU-minutes."]}}